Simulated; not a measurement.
{"title": "Si₂H₆(g) → SiH₃* + SiH₃*, at two bonded surface atoms (bare In and bare P) on InP(110)", "sort": "dissociative adsorption", "process": "epitaxy on InP from the vapour, or its doping, pretreatment or contamination", "equation": "Si₂H₆(g) → SiH₃* + SiH₃*", "surface": "InP(110): unreconstructed, and the face of cleavage rather than the usual one of growth. It is clean. The site is two bonded surface atoms (In and P), which are bare. In the equation, * marks a group on the surface.", "molecules": ["disilane"], "series": [{"series": "dissociative adsorption, as the reaction changes (crystal: InP; face: (110); cover of the other sites: none; at two bonded surface atoms (bare In and bare P))", "what_changes": "the reaction", "here": "Si₂H₆(g) → SiH₃* + SiH₃*"}, {"series": "dissociative adsorption, as the face changes (reaction: Si₂H₆(g) → SiH₃* + SiH₃*; crystal: InP; cover of the other sites: none)", "what_changes": "the face", "here": "(110), at two bonded surface atoms (bare In and bare P)"}, {"series": "dissociative adsorption, as the crystal changes (reaction: Si₂H₆(g) → SiH₃* + SiH₃*; face: (110); cover of the other sites: none; site: two bonded surface atoms)", "what_changes": "the crystal", "here": "InP, at two bonded surface atoms (bare In and bare P)"}, {"series": "dissociative adsorption, as the site changes (reaction: Si₂H₆(g) → SiH₃* + SiH₃*; crystal: InP; face: (110); cover of the other sites: none)", "what_changes": "the site", "here": "at two bonded surface atoms (bare In and bare P)"}], "method": {"slab": "The slab has 5 atomic layers, and was built at the bulk's r²SCAN+rVV10 lattice constants. Its lowest layer is held, as is the underside's ending of H. The top's reconstruction and cover were chosen, and weren't tested against others. For this record DFT relaxed all but the 24 held atoms of the slab's 72 (In₃₀P₃₀H₁₂), in a periodic cell of 12.49 by 11.77 Å at 90° (1.47 nm²) that is 27.5 Å high. Any DFT that went into making the slab beforehand, as for its lattice constants, was done in our DFT code, another plane-wave PAW code.", "dft": "Plane-wave PAW DFT in VASP 6.6.1, with a cutoff of 500 eV, a 2×2 mesh of k-points shifted from Γ by 0.5 and 0.5 of a step, Gaussian smearing of 0.02 eV and a dipole correction. Each gas is one molecule in a box, at the same cutoff. The PAW datasets are VASP's H_GW, In_d, P_h and Si, whose projectors are applied in real space on slabs. Structures were converged on r²SCAN+rVV10's own forces, to 0.03 eV/Å unless a doubt says otherwise, by our optimiser, in which a learned potential only chooses the next point. Each energy is then a single point from a fresh start, with its total moment held at a whole number. Where a closed shell on a slab had orbitals that polarise easily, or a narrow gap, a start with opposed moments was tried too, and a triplet if that won, if the gap was narrow or, in r²SCAN+rVV10, if one atom had filled and empty levels close together. A molecule with a small gap was tried at other total moments. Other methods began from r²SCAN+rVV10's moments, and on a slab kept an open shell's total. The lowest state is given, and that search can miss a lower one. The values in HSE06-D3(BJ), rev-vdW-DF2 and RPBE are such single points on r²SCAN+rVV10's structures, and not those methods' own minima or saddles. RPBE has no dispersion term, so can put a state that dispersion binds, as it does a large adsorbed molecule, far too high. Short launches in RPBE start each run, seed its spins, and print the charges of r²SCAN+rVV10's orbitals, which they then hold still. Their energies and forces, of which VASP can warn, aren't used.", "search": "Paths were searched with the potential PET-MAD (PET-MAD-S 1.6, learned from r²SCAN without spin), with D3(BJ) added. From 2 choices of reacting atoms it relaxed 336 poses with the bonds half made, tried to climb from 52 of them to saddles, and drove the bonds from 30 other starts, and found 5 paths, repeats included. The choices were of these sorts: SiH₃ goes to the In atom and SiH₃ to the P atom; SiH₃ goes to the P atom and SiH₃ to the In atom. 2 of the lowest paths were then tried in DFT. A path, or another reaction altogether, may exist.", "zero_point_terms": "They are harmonic, from the vibrations of 14 atoms at and around the reacting bonds, with all the others held. Each is for r²SCAN+rVV10's own states, and needn't suit a method whose value is between others. DFT's are from central differences of 0.03 Å, which soften the turning of an X–H, so that a free H₂'s or HF's reads up to about 200i cm⁻¹. "}, "known_errors": ["This sort of step missed our check against measurements. Against 3 measured activation energies of hydrides' and HCl's sticking on Si(001) and Ge(001), with zero-point terms added and the lowest of our mechanisms for each, r²SCAN+rVV10 was off by 0.33 eV on average (98% of their mean size), and too low in each. On the same structures the error was 0.26 eV (77%) in HSE06-D3(BJ), 0.21 eV (62%) in rev-vdW-DF2, 0.19 eV (57%) in RPBE. An apparent activation energy of sticking is only a rough measure of the saddle's energy from the gas. These checks, and any counts of repeated searches, are from calculations in our DFT code, another code. On our DFT code's structures for 81 cases, VASP's barriers and energies differed from that code's by a mean 0.016 eV in r²SCAN+rVV10 (1.4% of their mean size), by 0.009 eV or less in HSE06-D3(BJ) and RPBE (under 1%), and by 0.031 eV in rev-vdW-DF2 (3%). In the 38 quickest of 64 cases that were repeated whole, r²SCAN+rVV10's values differed by a median 0.013 eV (1%). But three of those searches ended with another path or site, and had values up to fourfold, or 1.5 eV, apart.", "In 94 random steps of this kind, a second search with two to four times the tries found a path more than 0.1 eV lower, or one with no barrier, in 6, where barriers averaged 1.0 eV. Six slower ones hadn't ended, and neither search can find a mechanism that wasn't among its routes.", "In our DFT code, a finer k-mesh moved barriers and reaction energies by under 0.01 eV on average (under 1%), and by 0.17 eV at most.", "Energies are electronic ones, extrapolated to no smearing, with no zero-point, thermal or entropy terms and no spin–orbit coupling. They hold for this slab and coverage, and the slab's size wasn't varied for this case."], "reacting_bonds": {"where_the_product's_search_began": "SiH₃ goes to the In atom and SiH₃ to the P atom", "bonds_to_form": ["Si73–In8", "Si74–P4"], "bonds_to_break": ["Si73–Si74"]}, "outcome": "No path for this step was found, so the barrier is unknown. One search ended thus: “It reacted in another way first.” The product is the lowest that a separate search with the potential found, relaxed by DFT.", "values": [{"quantity": "barrier", "definition": "No path was found.", "eV": null}, {"quantity": "adsorption energy", "definition": "The energy of the adsorbed complex less that of the reactants apart. It's negative where the gas binds, before it reacts. Only places near the reacting sites were searched.", "eV": {"r²SCAN+rVV10": -0.63, "HSE06-D3(BJ)": -0.81, "rev-vdW-DF2": -0.58, "RPBE": 0.2}, "agreement": "The slab's 3 methods with dispersion agree on the sign, and span 0.23 eV, or 37% of r²SCAN+rVV10's value. RPBE, without dispersion, has the opposite sign to r²SCAN+rVV10.", "zero_point_term_to_add_eV": {"r²SCAN+rVV10": 0.02}}, {"quantity": "reaction energy", "definition": "The energy of the surface after the step less that of the reactants apart. It's negative where the step releases energy.", "eV": {"r²SCAN+rVV10": -1.21, "HSE06-D3(BJ)": -1.46, "rev-vdW-DF2": -1.13, "RPBE": -0.33}, "agreement": "The slab's 3 methods with dispersion agree on the sign, and span 0.33 eV, or 27% of r²SCAN+rVV10's value. RPBE, without dispersion, has the same sign as r²SCAN+rVV10.", "zero_point_term_to_add_eV": {"r²SCAN+rVV10": 0.02}}], "notes": ["HSE06-D3(BJ)'s exact exchange is on VASP's coarser grid (PRECFOCK = Fast). "], "states": {"about": "All of these are r²SCAN+rVV10's, unless a key names another method. An atom's number is its place in the cell, and a bonded neighbour is any atom within about 1.3 times the sum of the covalent radii, which at a saddle can be a mere contact. Energies count from the surface before the step, with any arriving gas far away. Stiff vibrations are the harmonic ones above 1300 cm⁻¹, of the atoms around the reacting bonds alone. A slab's gap and edges are those of the whole thin slab at its k-points, surface states and underside included, so they aren't the material's own. Those points omit Γ, so they can overstate even the slab's gap, and serve only to compare states. Where a molecule has no bound empty level, its LUMO is a state of its box. The dipole is the whole cell's, and is positive where its positive end is on top. Bader's charges are from VASP's smooth valence density, in basins that critic2 found, and in tests lay up to 0.23 e from those of our DFT code (about 6% of Si's, and 10% of H's). ", "in_order": [{"state": "the surface before the step", "is": "a minimum", "bonded_neighbours_Å": {"P4": "In7 2.51, In8 2.51, In16 2.57", "In8": "P5 2.51, P4 2.51, P20 2.52"}, "bader_charges_e": {"P4": -0.79, "In8": 0.84}, "gap_eV": {"r²SCAN+rVV10": 1.96, "HSE06-D3(BJ)": 2.37}, "band_edges_from_the_vacuum_eV": {"r²SCAN+rVV10": {"highest_filled": -5.61, "lowest_empty": -3.66}, "HSE06-D3(BJ)": {"highest_filled": -5.83, "lowest_empty": -3.46}}, "dipole_e_Å": -0.01}, {"state": "the arriving gas", "is": "a molecule of Si₂H₆", "lengths_Å": {"Si73–Si74": 2.33}, "stiff_vibrations_per_cm": [2206, 2213, 2216, 2217, 2226, 2227], "bonded_neighbours_Å": {"Si73": "H78 1.48, H79 1.48, H80 1.48, Si74 2.33", "Si74": "H77 1.48, H75 1.48, H76 1.48, Si73 2.33"}, "bader_charges_e": {"Si73": 1.92, "Si74": 1.92}, "homo_lumo_gap_eV": {"r²SCAN+rVV10": 7.19, "HSE06-D3(BJ)": 7.48}}, {"state": "the adsorbed complex", "is": "a minimum off the path, the lowest that was found with the gas whole, which may lie at another site", "energy_eV": -0.63, "lengths_Å": {"Si73–Si74": 2.34, "H80–In7": 2.34, "H75–In8": 2.36}, "stiff_vibrations_per_cm": [2089, 2106, 2200, 2208, 2230, 2237], "bonded_neighbours_Å": {"In7": "P4 2.51, P6 2.52, P19 2.52", "In8": "P4 2.51, P5 2.52, P20 2.52", "Si73": "H79 1.48, H78 1.49, H80 1.50, Si74 2.34", "Si74": "H76 1.48, H77 1.49, H75 1.50, Si73 2.34", "H75": "Si74 1.50", "H80": "Si73 1.50"}, "bader_charges_e": {"In7": 0.87, "In8": 0.87, "Si73": 1.9, "Si74": 1.91, "H75": -0.66, "H80": -0.66, "sum over the atoms from the gas": -0.01}, "gap_eV": {"r²SCAN+rVV10": 1.99, "HSE06-D3(BJ)": 2.41}, "dipole_e_Å": 0.21}, {"state": "the surface after the step", "is": "a minimum", "energy_eV": -1.21, "lengths_Å": {"Si73–In8": 2.58, "Si74–P4": 2.23, "Si73–Si74": 4.64}, "stiff_vibrations_per_cm": [2157, 2167, 2177, 2188, 2217, 2225], "bonded_neighbours_Å": {"P4": "Si74 2.23, In7 2.54, In16 2.57, In8 2.69", "In8": "P5 2.55, P20 2.57, P4 2.69, Si73 2.58", "Si73": "H80 1.48, H78 1.49, H79 1.49, In8 2.58", "Si74": "H75 1.48, H77 1.49, H76 1.49, P4 2.23"}, "bader_charges_e": {"P4": -1.19, "In8": 0.73, "Si73": 1.83, "Si74": 2.43, "sum over the atoms from the gas": 0.42}, "gap_eV": {"r²SCAN+rVV10": 2.02, "HSE06-D3(BJ)": 2.44}, "band_edges_from_the_vacuum_eV": {"r²SCAN+rVV10": {"highest_filled": -5.6, "lowest_empty": -3.58}, "HSE06-D3(BJ)": {"highest_filled": -5.84, "lowest_empty": -3.39}}, "dipole_e_Å": -0.01}]}, "structures": {"about": "Positions in Å of the reacting groups and the atoms that hold them, with the vacuum along +z. The slab is periodic in its plane, so two bonded atoms may be printed a cell apart. The minima and saddles are r²SCAN+rVV10's.", "the surface before the step": "P4 2.08 4.14 15.98; P5 6.24 4.14 15.98; In7 0.00 5.39 15.33; In8 4.16 5.39 15.33; In16 2.07 2.87 13.75; P20 4.15 7.28 13.67", "the surface after the step": "P4 2.12 4.37 15.61; P5 6.22 4.14 16.01; In7 -0.16 5.44 15.30; In8 4.34 5.86 15.90; In16 2.09 2.81 13.57; P20 4.18 7.22 13.72; Si73 3.69 7.06 18.10; Si74 1.94 2.85 17.23; H75 1.88 3.49 18.56; H76 0.72 2.01 17.03; H77 3.13 1.95 17.16; H78 2.20 7.18 18.15; H79 4.10 6.20 19.24; H80 4.28 8.41 18.28"}, "run_times": ["relaxations with the learned potential PET-MAD and D3(BJ) (72 atoms): 23 s on 8 vCPUs (AMD EPYC).", "search for the step's paths with the learned potential PET-MAD and D3(BJ), 2 runs (80 atoms): 3,255 to 3,928 s each on 16 vCPUs (AMD EPYC, Intel Xeon).", "search for the lowest product with the learned potential PET-MAD and D3(BJ) (80 atoms): 329 s on 16 vCPUs (AMD EPYC).", "r²SCAN+rVV10 relaxation in VASP, with the learned potential PET-MAD choosing the steps, 7 runs (72 to 80 atoms): 655 to 2,373 s each on 32 vCPUs (AMD EPYC).", "r²SCAN+rVV10 single point in VASP, after a rough start in RPBE, 7 runs (72 to 80 atoms): 517 to 878 s each on 32 vCPUs (AMD EPYC, Intel Xeon).", "r²SCAN+rVV10 relaxation of a molecule in VASP, with the learned potential PET-MAD choosing the steps (8 atoms): 123 s on 8 vCPUs (AMD EPYC).", "r²SCAN+rVV10 single point of a molecule in VASP, after a rough start in RPBE (8 atoms): 136 s on 8 vCPUs (AMD EPYC).", "rev-vdW-DF2 single point of a molecule in VASP, after a rough start in RPBE (8 atoms): 43 s on 8 vCPUs (AMD EPYC).", "RPBE single point of a molecule in VASP, after a rough start in RPBE (8 atoms): 23 s on 8 vCPUs (AMD EPYC).", "HSE06-D3(BJ) single point of a molecule in VASP, after a rough start in RPBE (8 atoms): 31 s on 8 vCPUs (AMD EPYC).", "rev-vdW-DF2 single point in VASP, after a rough start in RPBE, 5 runs (72 to 80 atoms): 314 to 604 s each on 32 vCPUs (AMD EPYC, Intel Xeon).", "RPBE single point in VASP, after a rough start in RPBE, 5 runs (72 to 80 atoms): 230 to 338 s each on 32 vCPUs (AMD EPYC).", "HSE06-D3(BJ) single point in VASP, after a rough start in RPBE, 5 runs (72 to 80 atoms): 2,267 to 4,220 s each on 32 vCPUs (AMD EPYC, Intel Xeon).", "r²SCAN+rVV10 force constants by finite differences in VASP, 5 runs (72 to 80 atoms): 6,130 to 15,993 s each on 32 vCPUs (AMD EPYC, Intel Xeon).", "r²SCAN+rVV10 force constants by finite differences in VASP (8 atoms): 1,720 s on 8 vCPUs (AMD EPYC).", "r²SCAN+rVV10 search for saddles and their ends in VASP, with the learned potential PET-MAD choosing the steps (80 atoms): 51,874 s on 32 vCPUs (AMD EPYC)."]}